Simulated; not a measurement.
{"formula": "Sc2ZnAl3", "space_group": "P6_3/mmc", "property": "magnetic moments under pressure", "method": {"name": "r²SCAN, from cells of slightly less and more volume with the shape and atoms relaxed, at 0 K", "program": "dft", "known_error": "In our tests of r²SCAN on three strongly magnetic metals, the net moment's fall with pressure was within 12% of the measured one in two of them, but three times too small in YFe₂, and in 29 crystals whose d ln m/d ln V was 1 or more, another meta-GGA found no magnetic order in half, and typically differed by a factor of two in the rest."}, "caution": "The crystal's structure or ground state is in some doubt; see the notes after the results.", "values": {"log_moment_slope_with_log_volume": 3.94, "hydrostatic_bulk_modulus_GPa": 92.2}, "structure": {"cell": {"a": 5.351, "c": 8.513}, "sites": [["Sc", "4f", "1/3", "2/3", 0.0691], ["Zn", "2a", 0, 0, 0], ["Al", "6h", 0.8297, 0.6594, 0.25]], "relaxed_in": "r²SCAN", "starting_structure": "a calculated one from the Alexandria database"}, "ground_state": {"method": "r²SCAN", "program": "dft", "energy_above_hull_meV_per_atom": 17, "magnetic_order": "ferromagnetic", "kind_of_order_is_decided_in_this_method": false}, "notes_on_the_results": {"notes": ["With 2% less and more volume (steps of 0.02 in ln V), and the shape and atoms relaxed, in the same magnetic order, the pressure changes by +1.92 and −1.77 GPa, which is a bulk modulus of 92.2 GPa. Each 1% of volume changes a by 0.32% and c by 0.35%.", "The integral of the spin density's size, which is 0.11 μB per atom, changes by −7.90% when squeezed and by +7.87% when stretched, so d ln m/d ln V is 3.94. The net moment changes by −0.048 and +0.048 μB per formula unit.", "The remaining notes are on the crystal's structure and ground state.", "Another structure of this formula, one built by analogy with a form of Zr₂ZnAl₃, in space group R-3m, lies 15 meV per atom below the crystal.", "The magnetic order is undecided, since the lowest states are too close to rank with confidence. DFT often gives a metal weak moments that the real one lacks, so this one's may not be real."]}, "run_times": {"this_property": ["r²SCAN relaxation in a fixed cell, 7 runs (12 atoms, 486 k-points, spin-polarised): from 12 s to 46 s (both of those: 3 steps) on 16 vCPUs, summing to 3.2 min."]}}